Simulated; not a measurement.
{"subject": "Diffusion of O as an interstitial, at charge 0, along the Σ11 (113)[1-10] symmetric tilt boundary of Si (diamond)", "series": ["Interstitials diffusing along the Σ11 (113)[1-10] symmetric tilt boundary of Si (diamond), in which the moving element or its charge changes", "Diffusion of O as an interstitial, at charge 0, along grain boundaries of Si (diamond), in which the boundary changes"], "method": "Plane-wave PAW r²SCAN, at a cutoff of 540 eV, with no spin–orbit coupling, zero-point energy, tunnelling or entropy. The periodic cell has 240 sites and one defect, 11.5 Å from its images. Its size is fixed, as are the atoms at its second boundary, 16.9 Å away. The perfect crystal's cell has 216 sites, and meshes that are about as dense. A learned potential proposed the defect's forms and the hops between them, some of several atoms at once, within about 4.5 Å of the boundary. An optimiser of ours then relaxed on r²SCAN's forces the forms that might be lowest, and the forms and saddles of the lowest routes, aiming at 0.03 eV/Å, on 4 k-points and with a Gaussian smearing of 0.01 eV. Those runs had no spin. For some lesser hop it found only a path that stays under the route's top, and no saddle. Hops in which atoms pass from site to site in a ring round the cell were left out. Each relaxed hop was traced from end to end, in steps that move no atom by more than about 0.7 Å, so a short one may have no points but its ends and its top. No frequencies were calculated. Each energy is a single point on 4 k-points, with a search for lower electronic states, extrapolated from a smearing of 0.01 eV. In the hybrids that search is the program's lighter one. The other methods are such single points on r²SCAN's deciding structures, on 4 k-points, scaled to their own volume of Si: HSE06 (510 eV, lengths × 0.999), DD-PBE0 (510 eV, lengths × 1.0024) and PBEsol (510 eV, lengths × 0.9978). Lengths, charges and moments are r²SCAN's. DD-PBE0 is a dielectric-dependent hybrid, whose share of exact exchange, 0.085, is one over r²SCAN's electronic permittivity of the host. Levels are means over the k-points, counted from the perfect crystal's valence edge. One with little share near the defect is the host's. A route is a chain of hops that carries O on without end, at least partly along the named direction, and its migration barrier is its highest point over that defect's lowest form. Each migration barrier counts from the lowest state in its own cell, so where the boundary binds the mover it can have a higher one than the crystal and still carry more.", "known_errors": "In random cases with a gap, a second search, twice as hard and on another potential, changed the easiest direction's value by 0.14 eV on average (10% of the mean value), and by over 0.1 eV in 2 of 12, and the other direction's by 0.05 eV on average (3% of the mean value), and by over 0.1 eV in 1 of 10. In tests, mostly of metals' grain boundaries, a new search in a cell of about twice the area changed the easiest direction's value by 0.15 eV on average (8% of the mean value), and by over 0.1 eV in 7 of 12, and the other direction's by 0.13 eV on average (6% of the mean value), and by over 0.1 eV in 3 of 11. One ordered boundary or interface at 0 K isn't a real one, which is more disordered and has many routes.", "lab_check": "Too few measurements could be compared to pass or fail our migration barriers in semiconductors. The mean error of r²SCAN was 1.39 eV for 5 activation energies of guests in polycrystalline Si, two of them of one guest (51% of their size, with 4 of ours too low). A dopant's measured one includes the cost of forming the defect that carries it, which a migration barrier doesn't. Counted instead from the dopant on its site, as we did only afterwards, As's two values are 30 and 33% too low.", "clean_boundary": {"method": "r²SCAN", "crystal": "diamond", "sigma": 11, "disorientation_deg": 50.48, "energy_J_m2": 0.454, "excess_volume_A": 0.49, "work_of_separation_J_m2": 2.76, "roomiest_hole_radius_A": 3.09, "roomiest_hole_radius_in_the_bulk_A": 2.36, "repeat_in_coincidence_cells": 2, "found_by": "A search of 7,319 trials on interatomic potentials, ranked by the learned PET-MAD, varied the grains' slide, the boundary's number of atoms and its repeat, at the crystal's composition. r²SCAN relaxed the lowest candidates, and this is the lowest of those that ended soundly, or the simplest that ties with it."}, "gap_of_the_perfect_crystal_eV": {"r²SCAN": 0.77, "HSE06": 1.14, "DD-PBE0": 0.99, "PBEsol": 0.47}, "in_the_perfect_crystal": [{"defect": "O as an interstitial", "searched": {"PET-MAD": {"starts": 53, "forms": 3, "paths": 17}, "r²SCAN": {"forms": 1, "further_tops_looked_at": 1}}, "forms": [{"form": "A", "O": {"neighbours_A": {"Si": [1.61, 1.61]}, "next_atom_beyond_those_A": 3.01, "Voronoi_volume_A3": 18.9, "Bader_charge_e": -1.73}, "levels": {"r²SCAN": {"highest_filled": {"eV": -0.15, "share_near_the_defect": 0.03}, "lowest_empty": {"eV": 0.96, "share_near_the_defect": 0.04}}, "HSE06": {"highest_filled": {"eV": -0.15, "share_near_the_defect": 0.03}, "lowest_empty": {"eV": 1.33, "share_near_the_defect": 0.04}}}, "over_the_lowest_form_eV": {"r²SCAN": 0.0}}], "main_hops": [], "lowest_route_in_any_direction": "None was finished."}], "at_the_boundary": [{"defect": "O as an interstitial", "searched": {"PET-MAD": {"starts": 136, "forms": 47, "paths": 286}, "r²SCAN": {"forms": 25, "paths": 12, "further_tops_looked_at": 29}}, "forms": [{"form": "A", "O": {"height_A": 1.44, "neighbours_A": {"Si": [1.64, 1.64]}, "next_atom_beyond_those_A": 3.06, "Voronoi_volume_A3": 22.9}, "levels": {"r²SCAN": {"highest_filled": {"eV": -0.34, "share_near_the_defect": 0.01}, "lowest_empty": {"eV": 1.04, "share_near_the_defect": 0.02}}, "HSE06": {"highest_filled": {"eV": -0.34, "share_near_the_defect": 0.01}, "lowest_empty": {"eV": 1.41, "share_near_the_defect": 0.02}}}, "over_the_lowest_form_eV": {"r²SCAN": 0.0}}, {"form": "B", "O": {"height_A": 0.0, "neighbours_A": {"Si": [1.63, 1.63]}, "next_atom_beyond_those_A": 3.05, "Voronoi_volume_A3": 24.0}, "levels": {"r²SCAN": {"highest_filled": {"eV": -0.34, "share_near_the_defect": 0.01}, "lowest_empty": {"eV": 1.04, "share_near_the_defect": 0.01}}}, "over_the_lowest_form_eV": {"r²SCAN": 0.09}}, {"form": "C", "O": {"height_A": 0.0, "neighbours_A": {"Si": [1.63, 1.64]}, "next_atom_beyond_those_A": 2.99, "Voronoi_volume_A3": 24.0, "Bader_charge_e": -1.72}, "levels": {"r²SCAN": {"highest_filled": {"eV": -0.34, "share_near_the_defect": 0.01}, "lowest_empty": {"eV": 1.03, "share_near_the_defect": 0.03}}}, "over_the_lowest_form_eV": {"r²SCAN": 0.17}}, {"form": "D", "O": {"height_A": 0.99, "neighbours_A": {"Si": [1.64, 1.64]}, "next_atom_beyond_those_A": 3.05, "Voronoi_volume_A3": 22.7}, "levels": {"r²SCAN": {"highest_filled": {"eV": -0.34, "share_near_the_defect": 0.01}, "lowest_empty": {"eV": 1.03, "share_near_the_defect": 0.04}}}, "over_the_lowest_form_eV": {"r²SCAN": 0.51}}, {"form": "E", "O": {"height_A": 2.84, "neighbours_A": {"Si": [1.64, 1.64]}, "next_atom_beyond_those_A": 2.92, "Voronoi_volume_A3": 19.7}, "levels": {"r²SCAN": {"highest_filled": {"eV": -0.34, "share_near_the_defect": 0.02}, "lowest_empty": {"eV": 1.03, "share_near_the_defect": 0.05}}}, "over_the_lowest_form_eV": {"r²SCAN": 0.53}}, {"form": "F", "O": {"height_A": 3.88, "neighbours_A": {"Si": [1.63, 1.63]}, "next_atom_beyond_those_A": 3.03, "Voronoi_volume_A3": 20.4}, "levels": {"r²SCAN": {"highest_filled": {"eV": -0.33, "share_near_the_defect": 0.02}, "lowest_empty": {"eV": 1.05, "share_near_the_defect": 0.02}}}, "over_the_lowest_form_eV": {"r²SCAN": 0.54}}, {"form": "G", "O": {"height_A": 2.76, "neighbours_A": {"Si": [1.63, 1.63]}, "next_atom_beyond_those_A": 2.87, "Voronoi_volume_A3": 17.8}, "levels": {"r²SCAN": {"highest_filled": {"eV": -0.33, "share_near_the_defect": 0.02}, "lowest_empty": {"eV": 1.04, "share_near_the_defect": 0.03}}}, "over_the_lowest_form_eV": {"r²SCAN": 0.64}}, {"form": "H", "O": {"height_A": 0.01, "neighbours_A": {"Si": [1.64, 1.64]}, "next_atom_beyond_those_A": 2.81, "Voronoi_volume_A3": 17.7, "Bader_charge_e": -1.71}, "levels": {"r²SCAN": {"highest_filled": {"eV": -0.33, "share_near_the_defect": 0.03}, "lowest_empty": {"eV": 1.02, "share_near_the_defect": 0.07}}}, "over_the_lowest_form_eV": {"r²SCAN": 0.66}}, {"form": "I", "O": {"height_A": 0.0, "neighbours_A": {"Si": [1.64, 1.64]}, "next_atom_beyond_those_A": 2.76, "Voronoi_volume_A3": 17.1, "Bader_charge_e": -1.71}, "levels": {"r²SCAN": {"highest_filled": {"eV": -0.33, "share_near_the_defect": 0.03}, "lowest_empty": {"eV": 1.03, "share_near_the_defect": 0.06}}}, "over_the_lowest_form_eV": {"r²SCAN": 0.72}}, {"form": "J", "O": {"height_A": 3.59, "neighbours_A": {"Si": [1.61, 1.61]}, "next_atom_beyond_those_A": 2.99, "Voronoi_volume_A3": 18.6}, "levels": {"r²SCAN": {"highest_filled": {"eV": -0.34, "share_near_the_defect": 0.02}, "lowest_empty": {"eV": 1.04, "share_near_the_defect": 0.03}}}, "over_the_lowest_form_eV": {"r²SCAN": 0.78}}, {"form": "K", "O": {"height_A": 0.0, "neighbours_A": {"Si": [1.7, 1.71]}, "next_atom_beyond_those_A": 2.89, "Voronoi_volume_A3": 21.5, "Bader_charge_e": -1.66, "moment_muB": 0.0}, "host_atoms_well_off_their_sites": 1, "levels": {"r²SCAN": {"highest_filled": {"eV": -0.31, "share_near_the_defect": 0.05}, "lowest_empty": {"eV": 0.26, "share_near_the_defect": 0.17}}}, "over_the_lowest_form_eV": {"r²SCAN": 2.43}}], "main_hops": [{"hop": 1, "between_forms": ["I", "C"], "atoms_that_move_A": [["O", 2.06]], "O_at_the_top": {"height_A": 0.0, "neighbours_A": {"Si": [1.7, 1.74, 2.19]}, "next_atom_beyond_those_A": 3.15, "Voronoi_volume_A3": 16.0, "Bader_charge_e": -1.73, "moment_muB": 0.02}, "levels": {"r²SCAN": {"highest_filled": {"eV": -0.11, "share_near_the_defect": 0.6}, "lowest_empty": {"eV": 0.56, "share_near_the_defect": 0.59}}}, "top_over_its_two_ends_eV": {"r²SCAN": [1.86, 2.41]}, "top_over_the_lowest_form_eV": {"r²SCAN": 2.58}}, {"hop": 2, "between_forms": ["B", "H"], "atoms_that_move_A": [["O", 1.98]], "O_at_the_top": {"height_A": 0.0, "neighbours_A": {"Si": [1.72, 1.77, 2.2]}, "next_atom_beyond_those_A": 3.2, "Voronoi_volume_A3": 16.4, "Bader_charge_e": -1.71}, "levels": {"r²SCAN": {"highest_filled": {"eV": -0.1, "share_near_the_defect": 0.57}, "lowest_empty": {"eV": 0.49, "share_near_the_defect": 0.55}}}, "top_over_its_two_ends_eV": {"r²SCAN": [2.53, 1.96]}, "top_over_the_lowest_form_eV": {"r²SCAN": 2.62}}, {"hop": 3, "between_forms": ["K", "C"], "atoms_that_move_A": [["O", 1.76], ["Si", 0.94], ["Si", 0.94]], "O_at_the_top": {"height_A": 0.01, "neighbours_A": {"Si": [1.67, 1.81]}, "next_atom_beyond_those_A": 2.41, "Voronoi_volume_A3": 23.0}, "levels": {"r²SCAN": {"highest_filled": {"eV": -0.21, "share_near_the_defect": 0.47}, "lowest_empty": {"eV": 0.51, "share_near_the_defect": 0.48}}}, "top_over_its_two_ends_eV": {"r²SCAN": [0.38, 2.64]}, "top_over_the_lowest_form_eV": {"r²SCAN": 2.81}}, {"hop": 4, "between_forms": ["H", "I"], "atoms_that_move_A": [["O", 2.49]], "O_at_the_top": {"height_A": 0.0, "neighbours_A": {"Si": [1.76, 1.81, 1.81]}, "next_atom_beyond_those_A": 3.06, "Voronoi_volume_A3": 14.1, "Bader_charge_e": -1.78}, "levels": {"r²SCAN": {"highest_filled": {"eV": 0.33, "share_near_the_defect": 0.55}, "lowest_empty": {"eV": 0.98, "share_near_the_defect": 0.21}}, "HSE06": {"highest_filled": {"eV": 0.47, "share_near_the_defect": 0.57}, "lowest_empty": {"eV": 1.36, "share_near_the_defect": 0.2}}}, "top_over_its_two_ends_eV": {"r²SCAN": [2.29, 2.23]}, "top_over_the_lowest_form_eV": {"r²SCAN": 2.95}}, {"hop": 5, "between_forms": ["E", "A"], "atoms_that_move_A": [["O", 1.96]], "O_at_the_top": {"height_A": 2.56, "neighbours_A": {"Si": [1.79, 1.8, 1.9]}, "next_atom_beyond_those_A": 3.12, "Voronoi_volume_A3": 18.0, "Bader_charge_e": -1.8, "moment_muB": 0.01}, "levels": {"r²SCAN": {"highest_filled": {"eV": 0.23, "share_near_the_defect": 0.56}, "lowest_empty": {"eV": 0.72, "share_near_the_defect": 0.5}}}, "top_over_its_two_ends_eV": {"r²SCAN": [2.58, 3.1]}, "top_over_the_lowest_form_eV": {"r²SCAN": 3.1}}, {"hop": 6, "between_forms": ["F", "J"], "atoms_that_move_A": [["O", 2.15]], "O_at_the_top": {"height_A": 4.07, "neighbours_A": {"Si": [1.75, 1.76, 1.92]}, "next_atom_beyond_those_A": 3.17, "Voronoi_volume_A3": 16.3, "moment_muB": 0.03}, "levels": {"r²SCAN": {"highest_filled": {"eV": 0.32, "share_near_the_defect": 0.56}, "lowest_empty": {"eV": 0.8, "share_near_the_defect": 0.44}}}, "top_over_its_two_ends_eV": {"r²SCAN": [2.57, 2.33]}, "top_over_the_lowest_form_eV": {"r²SCAN": 3.11}}, {"hop": 7, "between_forms": ["I", "D"], "atoms_that_move_A": [["O", 2.46]], "O_at_the_top": {"height_A": 0.92, "neighbours_A": {"Si": [1.73, 1.77, 1.89]}, "next_atom_beyond_those_A": 3.07, "Voronoi_volume_A3": 13.8, "Bader_charge_e": -1.81}, "levels": {"r²SCAN": {"highest_filled": {"eV": 0.23, "share_near_the_defect": 0.61}, "lowest_empty": {"eV": 0.9, "share_near_the_defect": 0.44}}, "HSE06": {"highest_filled": {"eV": 0.34, "share_near_the_defect": 0.63}, "lowest_empty": {"eV": 1.3, "share_near_the_defect": 0.41}}}, "top_over_its_two_ends_eV": {"r²SCAN": [2.42, 2.63]}, "top_over_the_lowest_form_eV": {"r²SCAN": 3.14}}, {"hop": 8, "between_forms": ["J", "G"], "atoms_that_move_A": [["O", 1.89]], "O_at_the_top": {"height_A": 2.88, "neighbours_A": {"Si": [1.75, 1.79, 1.91]}, "next_atom_beyond_those_A": 3.21, "Voronoi_volume_A3": 15.5, "moment_muB": 0.02}, "levels": {"r²SCAN": {"highest_filled": {"eV": 0.42, "share_near_the_defect": 0.5}, "lowest_empty": {"eV": 0.78, "share_near_the_defect": 0.46}}, "HSE06": {"highest_filled": {"eV": 0.6, "share_near_the_defect": 0.48}, "lowest_empty": {"eV": 1.16, "share_near_the_defect": 0.48}}}, "top_over_its_two_ends_eV": {"r²SCAN": [2.41, 2.55]}, "top_over_the_lowest_form_eV": {"r²SCAN": 3.19}}], "lowest_route_along_[1-10]": {"hops_in_a_repeat": 5, "repeat_A": {"[1-10]": 7.7, "[33-2]": 0.0}, "highest_hop": 4, "migration_barrier_eV": {"r²SCAN": 2.95, "HSE06": 3.02, "DD-PBE0": 2.85, "PBEsol": 2.57}}, "lowest_route_along_[33-2]": {"hops_in_a_repeat": 12, "repeat_A": {"[1-10]": 3.85, "[33-2]": 12.77}, "highest_hop": 8, "migration_barrier_eV": {"r²SCAN": 3.19, "HSE06": 3.29, "DD-PBE0": 3.04, "PBEsol": 2.71}}}], "result": {"along [1-10]": {"migration_barrier_eV": {"r²SCAN": 2.95, "HSE06": 3.02, "DD-PBE0": 2.85, "PBEsol": 2.57}}, "along [33-2]": {"migration_barrier_eV": {"r²SCAN": 3.19, "HSE06": 3.29, "DD-PBE0": 3.04, "PBEsol": 2.71}}, "segregation_energy_eV_negative_if_bound": {"r²SCAN": -0.75, "HSE06": -0.77, "DD-PBE0": -0.74, "PBEsol": -0.7}, "easiest_top_over_the_lowest_state_in_the_perfect_crystal_eV": {"r²SCAN": 2.2, "HSE06": 2.25, "DD-PBE0": 2.12, "PBEsol": 1.87}, "log10_rates": {"about": "The common logarithm of (kT/h) exp(−E/kT), per second, with that migration barrier as E. The prefactor is assumed, and entropies and correlation are left out, so it may be off by a few powers of ten. It's for a defect that is already there.", "at_400_C": {"easiest direction": {"r²SCAN": -8.9, "HSE06": -9.5, "DD-PBE0": -8.2, "PBEsol": -6.1, "spread": 3.4}}, "at_1000_C": {"easiest direction": {"r²SCAN": 1.7, "HSE06": 1.5, "DD-PBE0": 2.1, "PBEsol": 3.3, "spread": 1.8}}}}, "structures": {"of": "O as an interstitial, at the boundary, relaxed in r²SCAN", "cell_A": [[9.6241, 6.3839, 0.0], [-3.8497, 12.7679, 0.0], [0.0, 0.0, 33.8121]], "boundary_at_z_A": 16.91, "symbols": "Si Si Si Si Si Si Si Si Si Si Si Si Si Si Si Si Si Si Si Si Si Si Si Si Si Si Si Si Si Si Si Si Si Si Si Si Si Si Si Si Si Si Si Si Si Si Si Si Si Si Si Si Si Si Si Si Si Si Si Si Si Si Si Si Si Si Si Si Si Si Si Si Si Si Si Si Si Si Si Si Si Si Si Si Si Si Si Si Si Si Si Si Si Si Si Si Si Si Si Si Si Si Si Si Si Si Si Si Si Si Si Si Si Si Si Si Si Si Si Si Si Si Si Si Si Si Si Si Si Si Si Si Si Si Si Si Si Si Si Si Si Si Si Si Si Si Si Si Si Si Si Si Si Si Si Si Si Si Si Si Si Si Si Si Si Si Si Si Si Si Si Si Si Si Si Si Si Si Si Si Si Si Si Si Si Si Si Si Si Si Si Si Si Si Si Si Si Si Si Si Si Si Si Si Si Si Si Si Si Si Si Si Si Si Si Si Si Si Si Si Si Si Si Si Si Si Si Si Si Si Si Si Si Si Si Si Si Si Si Si O", "lowest_form_A": [[4.8, 5.79, 0.0], [2.8, 4.47, 0.0], [8.7, 6.03, 0.0], [6.86, 4.53, 0.0], [2.2, 3.12, 1.83], [7.44, 3.18, 1.84], [2.82, 0.79, 2.0], [2.82, 0.79, 31.82], [7.44, 3.18, 31.97], [2.2, 3.12, 31.98], [6.72, 12.17, 0.0], [4.72, 10.86, 0.0], [10.63, 12.41, 0.0], [8.78, 10.91, 0.0], [4.13, 9.5, 1.83], [9.37, 9.57, 1.84], [4.75, 7.17, 2.0], [4.75, 7.17, 31.82], [9.37, 9.57, 31.97], [4.13, 9.5, 31.98], [8.65, 18.56, 0.0], [6.65, 17.24, 0.0], [12.55, 18.8, 0.0], [10.71, 17.3, 0.0], [6.05, 15.88, 1.83], [11.29, 15.95, 1.84], [6.67, 13.56, 2.0], [6.67, 13.56, 31.82], [11.29, 15.95, 31.97], [6.05, 15.88, 31.98], [6.79, 0.9, 2.02], [4.82, 0.35, 3.23], [0.94, 0.2, 3.32], [6.81, 4.4, 3.76], [2.82, 4.28, 3.8], [4.84, 3.76, 4.91], [8.64, 3.78, 5.1], [4.82, 1.44, 5.31], [0.95, 1.43, 5.36], [2.9, 0.87, 6.56], [6.72, 0.85, 6.58], [4.82, 4.93, 6.98], [8.66, 4.93, 7.12], [2.92, 4.35, 8.27], [6.71, 4.35, 8.28], [2.92, 2.02, 8.62], [6.71, 2.02, 8.63], [0.97, 1.44, 9.79], [4.81, 1.44, 9.91], [2.91, 5.53, 10.32], [6.73, 5.5, 10.34], [8.68, 4.95, 11.54], [4.8, 4.93, 11.58], [0.98, 2.59, 11.81], [4.79, 2.61, 11.98], [6.8, 2.08, 13.08], [2.82, 1.97, 13.14], [8.69, 6.18, 13.58], [4.8, 6.02, 13.66], [2.84, 5.47, 14.88], [6.79, 5.56, 14.88], [2.19, 3.18, 15.07], [7.41, 3.25, 15.05], [6.84, 1.9, 16.9], [0.99, 0.25, 16.86], [4.85, 0.58, 16.89], [2.79, 1.82, 16.89], [7.41, 3.26, 18.74], [2.21, 3.15, 18.74], [6.79, 5.57, 18.91], [2.8, 5.46, 18.91], [4.78, 6.02, 20.12], [8.67, 6.14, 20.24], [2.82, 1.97, 20.67], [6.8, 2.1, 20.71], [4.79, 2.62, 21.83], [0.99, 2.59, 22.01], [4.79, 4.94, 22.22], [8.66, 4.95, 22.29], [6.7, 5.53, 23.47], [2.9, 5.53, 23.49], [4.8, 1.45, 23.9], [0.97, 1.45, 24.04], [6.7, 2.03, 25.19], [2.92, 2.03, 25.2], [6.7, 4.36, 25.53], [2.92, 4.36, 25.54], [8.65, 4.94, 26.69], [4.82, 4.94, 26.83], [6.71, 0.85, 27.23], [2.9, 0.88, 27.26], [0.94, 1.44, 28.45], [4.82, 1.45, 28.5], [8.64, 3.79, 28.71], [4.83, 3.76, 28.9], [2.82, 4.29, 30.02], [6.81, 4.4, 30.06], [0.94, 0.2, 30.49], [4.82, 0.35, 30.59], [6.79, 0.9, 31.79], [8.72, 7.28, 2.02], [6.74, 6.73, 3.23], [2.87, 6.59, 3.32], [8.74, 10.79, 3.76], [4.75, 10.67, 3.8], [6.76, 10.14, 4.91], [10.57, 10.17, 5.1], [6.75, 7.83, 5.31], [2.88, 7.82, 5.36], [4.83, 7.26, 6.56], [8.64, 7.23, 6.59], [6.75, 11.32, 6.98], [10.58, 11.32, 7.12], [4.85, 10.74, 8.27], [8.64, 10.74, 8.28], [4.85, 8.4, 8.62], [8.63, 8.4, 8.63], [2.9, 7.82, 9.78], [6.74, 7.82, 9.92], [4.84, 11.91, 10.32], [8.65, 11.89, 10.34], [10.6, 11.33, 11.55], [6.74, 11.32, 11.6], [2.91, 8.97, 11.8], [6.72, 9.0, 11.99], [8.74, 8.48, 13.12], [4.75, 8.36, 13.14], [10.6, 12.55, 13.6], [6.75, 12.41, 13.69], [4.77, 11.87, 14.88], [8.73, 11.98, 14.96], [4.13, 9.58, 15.06], [9.36, 9.63, 15.12], [8.8, 8.1, 16.83], [2.84, 6.74, 16.9], [6.74, 6.91, 16.89], [4.7, 8.23, 16.9], [9.39, 9.34, 18.69], [4.13, 9.6, 18.74], [8.65, 12.3, 18.92], [4.76, 11.89, 18.93], [6.68, 12.52, 20.18], [10.6, 12.58, 20.23], [4.73, 8.36, 20.66], [8.73, 8.41, 20.75], [6.7, 9.01, 21.81], [2.91, 8.99, 22.01], [6.72, 11.33, 22.22], [10.59, 11.33, 22.26], [8.64, 11.89, 23.47], [4.83, 11.91, 23.5], [6.72, 7.85, 23.89], [2.89, 7.83, 24.02], [8.62, 8.41, 25.18], [4.84, 8.41, 25.2], [8.63, 10.74, 25.53], [4.84, 10.74, 25.55], [10.58, 11.32, 26.69], [6.74, 11.32, 26.83], [8.64, 7.24, 27.22], [4.83, 7.26, 27.25], [2.87, 7.82, 28.45], [6.75, 7.83, 28.5], [10.57, 10.17, 28.71], [6.76, 10.15, 28.9], [4.75, 10.67, 30.02], [8.74, 10.79, 30.06], [2.87, 6.59, 30.49], [6.74, 6.74, 30.58], [8.72, 7.29, 31.79], [10.64, 13.67, 2.02], [8.67, 13.12, 3.23], [4.79, 12.97, 3.32], [10.66, 17.17, 3.76], [6.67, 17.05, 3.8], [8.69, 16.53, 4.91], [12.5, 16.55, 5.1], [8.68, 14.21, 5.31], [4.8, 14.2, 5.36], [6.76, 13.64, 6.56], [10.57, 13.61, 6.59], [8.67, 17.7, 6.98], [12.52, 17.7, 7.12], [6.78, 17.12, 8.27], [10.56, 17.12, 8.28], [6.77, 14.79, 8.62], [10.56, 14.79, 8.63], [4.82, 14.21, 9.78], [8.66, 14.21, 9.92], [6.76, 18.3, 10.31], [10.58, 18.27, 10.33], [12.54, 17.71, 11.54], [8.67, 17.7, 11.57], [4.84, 15.36, 11.8], [8.65, 15.38, 11.99], [10.66, 14.85, 13.11], [6.67, 14.73, 13.14], [12.55, 18.94, 13.57], [8.68, 18.79, 13.65], [6.71, 18.21, 14.83], [10.67, 18.36, 14.89], [6.0, 15.97, 15.02], [11.31, 16.05, 15.05], [10.71, 14.74, 16.89], [4.79, 13.13, 16.9], [8.67, 13.53, 16.87], [6.59, 14.68, 16.88], [11.29, 16.05, 18.74], [6.01, 15.98, 18.75], [10.66, 18.36, 18.9], [6.69, 18.24, 18.93], [8.66, 18.79, 20.14], [12.53, 18.95, 20.23], [6.63, 14.82, 20.71], [10.66, 14.88, 20.7], [8.64, 15.4, 21.83], [4.8, 15.39, 22.04], [8.66, 17.71, 22.23], [12.53, 17.72, 22.27], [10.57, 18.28, 23.48], [6.76, 18.31, 23.5], [8.65, 14.22, 23.89], [4.81, 14.21, 24.04], [10.55, 14.8, 25.18], [6.77, 14.8, 25.2], [10.55, 17.13, 25.53], [6.77, 17.13, 25.54], [12.5, 17.71, 26.7], [8.67, 17.71, 26.83], [10.56, 13.62, 27.22], [6.75, 13.64, 27.25], [4.8, 14.2, 28.45], [8.67, 14.21, 28.5], [12.49, 16.56, 28.72], [8.68, 16.53, 28.9], [6.67, 17.06, 30.01], [10.66, 17.17, 30.06], [4.79, 12.97, 30.49], [8.67, 13.12, 30.58], [10.64, 13.67, 31.79], [8.64, 10.75, 18.34]], "top_of_the_easiest_route_A": [[4.8, 5.79, 0.0], [2.8, 4.47, 0.0], [8.7, 6.03, 0.0], [6.86, 4.53, 0.0], [2.2, 3.12, 1.83], [7.44, 3.18, 1.84], [2.82, 0.79, 2.0], [2.82, 0.79, 31.82], [7.44, 3.18, 31.97], [2.2, 3.12, 31.98], [6.72, 12.17, 0.0], [4.72, 10.86, 0.0], [10.63, 12.41, 0.0], [8.78, 10.91, 0.0], [4.13, 9.5, 1.83], [9.37, 9.57, 1.84], [4.75, 7.17, 2.0], [4.75, 7.17, 31.82], [9.37, 9.57, 31.97], [4.13, 9.5, 31.98], [8.65, 18.56, 0.0], [6.65, 17.24, 0.0], [12.55, 18.8, 0.0], [10.71, 17.3, 0.0], [6.05, 15.88, 1.83], [11.29, 15.95, 1.84], [6.67, 13.56, 2.0], [6.67, 13.56, 31.82], [11.29, 15.95, 31.97], [6.05, 15.88, 31.98], [6.79, 0.9, 2.02], [4.82, 0.35, 3.22], [0.94, 0.2, 3.32], [6.81, 4.4, 3.75], [2.82, 4.29, 3.79], [4.84, 3.76, 4.9], [8.64, 3.79, 5.09], [4.82, 1.45, 5.31], [0.95, 1.44, 5.35], [2.9, 0.88, 6.55], [6.72, 0.85, 6.58], [4.82, 4.94, 6.97], [8.66, 4.94, 7.1], [2.92, 4.36, 8.25], [6.71, 4.36, 8.26], [2.92, 2.03, 8.61], [6.71, 2.03, 8.62], [0.96, 1.45, 9.77], [4.81, 1.45, 9.91], [2.9, 5.54, 10.29], [6.73, 5.51, 10.32], [8.67, 4.96, 11.54], [4.8, 4.94, 11.54], [0.96, 2.6, 11.79], [4.78, 2.63, 11.98], [6.8, 2.14, 13.09], [2.8, 1.93, 13.1], [8.66, 6.19, 13.59], [4.81, 6.02, 13.63], [2.84, 5.3, 14.74], [6.76, 5.59, 14.91], [2.13, 3.09, 15.02], [7.43, 3.28, 15.08], [6.86, 1.91, 16.91], [0.86, 0.36, 16.91], [4.83, 0.6, 16.91], [2.74, 1.84, 16.91], [7.43, 3.28, 18.73], [2.13, 3.09, 18.8], [6.76, 5.59, 18.9], [2.84, 5.3, 19.07], [4.81, 6.02, 20.18], [8.66, 6.19, 20.22], [2.8, 1.93, 20.71], [6.8, 2.14, 20.72], [4.78, 2.63, 21.84], [0.96, 2.6, 22.03], [4.8, 4.94, 22.27], [8.67, 4.96, 22.27], [6.73, 5.51, 23.5], [2.9, 5.54, 23.52], [4.81, 1.45, 23.9], [0.96, 1.45, 24.04], [6.71, 2.03, 25.19], [2.92, 2.03, 25.2], [6.71, 4.36, 25.55], [2.92, 4.36, 25.56], [8.66, 4.94, 26.71], [4.82, 4.94, 26.84], [6.72, 0.85, 27.23], [2.9, 0.88, 27.26], [0.95, 1.44, 28.46], [4.82, 1.45, 28.5], [8.64, 3.79, 28.72], [4.84, 3.76, 28.91], [2.82, 4.29, 30.02], [6.81, 4.4, 30.06], [0.94, 0.2, 30.5], [4.82, 0.35, 30.59], [6.79, 0.9, 31.79], [8.72, 7.29, 2.02], [6.74, 6.73, 3.22], [2.87, 6.59, 3.32], [8.74, 10.79, 3.75], [4.75, 10.67, 3.79], [6.76, 10.15, 4.9], [10.57, 10.17, 5.09], [6.75, 7.83, 5.3], [2.87, 7.82, 5.35], [4.83, 7.26, 6.55], [8.64, 7.23, 6.57], [6.74, 11.32, 6.97], [10.58, 11.33, 7.11], [4.85, 10.75, 8.27], [8.63, 10.74, 8.26], [4.84, 8.42, 8.61], [8.62, 8.41, 8.62], [2.89, 7.84, 9.77], [6.73, 7.83, 9.9], [4.84, 11.92, 10.31], [8.64, 11.89, 10.32], [10.59, 11.34, 11.5], [6.74, 11.33, 11.59], [2.91, 8.99, 11.79], [6.71, 9.01, 11.97], [8.71, 8.48, 13.1], [4.74, 8.36, 13.12], [10.61, 12.54, 13.55], [6.78, 12.45, 13.67], [4.79, 11.95, 14.86], [8.77, 11.97, 14.92], [4.12, 9.69, 14.97], [9.32, 9.63, 15.08], [8.64, 8.29, 16.91], [2.91, 5.89, 16.91], [6.55, 6.96, 16.91], [4.53, 8.44, 16.91], [9.32, 9.63, 18.74], [4.12, 9.69, 18.84], [8.77, 11.97, 18.89], [4.79, 11.95, 18.96], [6.78, 12.45, 20.14], [10.61, 12.54, 20.26], [4.74, 8.36, 20.69], [8.71, 8.48, 20.72], [6.71, 9.01, 21.84], [2.91, 8.99, 22.02], [6.74, 11.33, 22.22], [10.59, 11.34, 22.31], [8.64, 11.89, 23.5], [4.84, 11.92, 23.5], [6.73, 7.83, 23.91], [2.89, 7.84, 24.04], [8.62, 8.41, 25.2], [4.84, 8.42, 25.21], [8.63, 10.74, 25.55], [4.85, 10.75, 25.55], [10.58, 11.33, 26.7], [6.74, 11.32, 26.84], [8.64, 7.23, 27.24], [4.83, 7.26, 27.26], [2.87, 7.82, 28.46], [6.75, 7.83, 28.51], [10.57, 10.17, 28.72], [6.76, 10.15, 28.91], [4.75, 10.67, 30.02], [8.74, 10.79, 30.06], [2.87, 6.59, 30.5], [6.74, 6.73, 30.59], [8.72, 7.29, 31.79], [10.64, 13.67, 2.02], [8.67, 13.12, 3.22], [4.79, 12.97, 3.32], [10.66, 17.17, 3.75], [6.68, 17.06, 3.79], [8.69, 16.53, 4.91], [12.49, 16.56, 5.1], [8.67, 14.22, 5.31], [4.8, 14.2, 5.35], [6.75, 13.65, 6.55], [10.57, 13.62, 6.58], [8.67, 17.71, 6.98], [12.51, 17.71, 7.12], [6.77, 17.13, 8.26], [10.56, 17.13, 8.28], [6.77, 14.8, 8.61], [10.55, 14.8, 8.62], [4.82, 14.22, 9.78], [8.65, 14.21, 9.9], [6.76, 18.3, 10.31], [10.57, 18.28, 10.34], [12.53, 17.73, 11.54], [8.65, 17.69, 11.57], [4.84, 15.38, 11.8], [8.65, 15.38, 11.97], [10.66, 14.85, 13.09], [6.68, 14.77, 13.14], [12.54, 19.0, 13.57], [8.64, 18.78, 13.65], [6.67, 18.26, 14.88], [10.65, 18.42, 14.88], [6.05, 15.98, 15.07], [11.29, 16.13, 14.99], [10.9, 14.84, 16.91], [4.85, 13.16, 16.91], [8.91, 13.35, 16.91], [6.74, 14.65, 16.91], [11.29, 16.13, 18.82], [6.05, 15.98, 18.74], [10.65, 18.42, 18.93], [6.67, 18.26, 18.94], [8.64, 18.78, 20.16], [12.54, 19.0, 20.24], [6.68, 14.77, 20.67], [10.66, 14.85, 20.72], [8.65, 15.38, 21.84], [4.84, 15.38, 22.02], [8.66, 17.69, 22.24], [12.53, 17.73, 22.27], [10.57, 18.28, 23.48], [6.76, 18.3, 23.5], [8.65, 14.21, 23.91], [4.82, 14.22, 24.03], [10.55, 14.8, 25.19], [6.77, 14.8, 25.2], [10.56, 17.13, 25.53], [6.77, 17.13, 25.55], [12.51, 17.71, 26.7], [8.67, 17.71, 26.83], [10.57, 13.62, 27.23], [6.75, 13.65, 27.26], [4.8, 14.2, 28.46], [8.67, 14.22, 28.5], [12.49, 16.56, 28.72], [8.69, 16.53, 28.9], [6.68, 17.06, 30.02], [10.66, 17.17, 30.06], [4.79, 12.97, 30.5], [8.67, 13.12, 30.59], [10.64, 13.67, 31.79], [2.9, 7.66, 16.91]]}, "run_times": ["search for forms and paths on the learned potential PET-MAD, 2 runs (217 to 241 atoms): 46 to 14,068 s each on 16 vCPUs (AMD EPYC, AMD EPYC 9755).", "r²SCAN relaxations of forms, paths and saddles in the DFT code, 20 runs (241 atoms): 23 to 347 s each on one H100.", "search for forms and paths on the learned potential PET-MAD, 18 runs (217 to 241 atoms): 3 to 5,911 s each on 8 vCPUs (AMD EPYC, AMD EPYC 9755, Intel Xeon).", "force constants on the learned potential PET-MAD, from which DFT's optimiser starts, 7 runs (241 atoms): 130 to 383 s each on 8 vCPUs (AMD EPYC 9755).", "r²SCAN single point, with a search for lower electronic states, in the DFT code, 20 runs (217 to 241 atoms): 19 to 79 s each on one H100.", "HSE06 stresses of the perfect crystal, for its lattice, in the DFT code (2 atoms): 7 s on 16 vCPUs (AMD EPYC).", "HSE06 single point, with a search for lower electronic states, in the DFT code, 6 runs (217 to 241 atoms): 47 to 648 s each on one H100.", "r²SCAN electronic permittivity of the perfect crystal (2 atoms): 3 s on 16 vCPUs (AMD EPYC).", "DD-PBE0 stresses of the perfect crystal, for its lattice, in the DFT code (2 atoms): 12 s on 16 vCPUs (AMD EPYC).", "DD-PBE0 single point, with a search for lower electronic states, in the DFT code, 6 runs (217 to 241 atoms): 56 to 106 s each on one H100.", "PBEsol stresses of the perfect crystal, for its lattice, in the DFT code (2 atoms): 3 s on 16 vCPUs (AMD EPYC).", "PBEsol single point, with a search for lower electronic states, in the DFT code, 6 runs (216 to 241 atoms): 14 to 24 s each on one H100.", "r²SCAN single point, with a search for lower electronic states, in the DFT code (240 atoms): 629 s on 16 vCPUs (Intel Xeon 6975P-C).", "PBEsol single point, with a search for lower electronic states, in the DFT code (240 atoms): 632 s on 16 vCPUs (AMD EPYC 9755).", "r²SCAN band edges of the perfect crystal (2 atoms): 3 s on 16 vCPUs (AMD EPYC).", "HSE06 band edges of the perfect crystal (2 atoms): 4 s on 16 vCPUs (AMD EPYC).", "DD-PBE0 band edges of the perfect crystal (2 atoms): 6 s on 16 vCPUs (AMD EPYC).", "PBEsol band edges of the perfect crystal (2 atoms): 3 s on 16 vCPUs (AMD EPYC).", "r²SCAN relaxations of forms, paths and saddles in the DFT code, 6 runs (217 atoms): 401 to 16,465 s each on 16 vCPUs (AMD EPYC 9755, Intel Xeon 6975P-C, Intel Xeon Platinum 8488C).", "r²SCAN relaxations of forms, paths and saddles in the DFT code (217 atoms): 8,094 s on 32 vCPUs (AMD EPYC 9755).", "r²SCAN single point, with a search for lower electronic states, in the DFT code (216 atoms): 17 s on one H200.", "HSE06 single point, with a search for lower electronic states, in the DFT code (216 atoms): 42 s on one H200.", "DD-PBE0 single point, with a search for lower electronic states, in the DFT code (216 atoms): 54 s on one H200."]}